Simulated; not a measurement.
{"formula": "Cs2Zn4V4O15", "space_group": "C2/c", "property": "orbital make-up of the electronic states", "method": {"name": "r²SCAN, with Löwdin's projections of the states", "program": "our DFT code", "known_error": "In our tests on 61 crystals, our DFT code and VASP agreed within 0.05 eV on a centre and 1 point on a share nine times in ten, but another choice of orbitals often changes a share by 10 to 60% of itself, and typically moves a centre by 0.1 eV, or by 0.3 for an early metal's d and 0.7 for a metal's p."}, "notes": ["Our DFT code projects the states on free atoms' orbitals, made orthogonal by Löwdin's method, and our own script averages over energy, so counts and shares are approximate.", "A shell's centre is the mean energy of the middle 80% of its filled states, over all its element's atoms, and its marks are the means around their 10% and 90% points. Its count includes its share of the bonds, so a formally empty shell has one too.", "What a shell has below the lowest energy that is counted, as in the 2s bands of N, O and F, is left out, so its count can be short.", "In our tests against measurement (in arXiv:1505.05245 and arXiv:2007.11150), r²SCAN put the d states of Zn and Cd 1.6 to 3.2 eV too high.", "Energies are from the valence-band top, and states are counted down to −12 eV, or −17 for Cs 5p and Zn 3d. A shell may have gaps between its marks, so its centre is a mean and needn't be a level. Weight in a distant band can pull a mark far out, and the centre too.", "The shares of the highest filled and the lowest empty state are means over any states that are degenerate with them. Those within 0.3 eV can differ, since a flatter band nearby can outweigh that state.", "The rest of the states lies in shells that aren't named, such as most elements' outer s, or in no orbital, as between the atoms. Most metals' empty p shells aren't projected on, so their neighbours' counts and shares take in part of that weight.", "The empty d shell of Cs isn't projected on, so the other atoms' shares take in part of that weight.", "These states are calculated without spin–orbit coupling, which would split Cs 5p.", "The remaining notes are on the crystal's structure and ground state.", "In a chromate or an alkali metal's vanadate, the gap in r²SCAN can be too wide, as four were by 15 to 23% in our tests."], "values": {"filled_shells": {"Cs 5p": {"electrons_per_atom": 6.0, "centre_eV": -5.81, "lower_mark_eV": -5.9, "upper_mark_eV": -5.1}, "Zn 3d": {"electrons_per_atom": 9.9, "centre_eV": -4.05, "lower_mark_eV": -5.0, "upper_mark_eV": -1.5}, "V 3d": {"electrons_per_atom": 3.0, "centre_eV": -2.94, "lower_mark_eV": -4.8, "upper_mark_eV": -1.6}, "O 2p": {"electrons_per_atom": 5.0, "centre_eV": -2.1, "lower_mark_eV": -4.7, "upper_mark_eV": -0.4}}, "shares_within_0.3_eV_of_the_valence_band_top_percent": {"O 2p": 87, "Zn 3d": 11, "V 3d": 1, "the rest": 2}, "shares_within_0.3_eV_of_the_conduction_band_bottom_percent": {"V 3d": 70, "O 2p": 22, "the rest": 7}, "shares_of_the_highest_filled_state_percent": {"O 2p": 85, "Zn 3d": 14, "the rest": 1}, "shares_of_the_lowest_empty_state_percent": {"V 3d": 71, "O 2p": 21, "the rest": 8}}, "structure": {"cell": {"a": 15.866, "b": 5.333, "c": 21, "beta": 103.03}, "sites": [["Cs", "8f", 0.1284, 0.2401, 0.1778], ["Zn", "8f", 0.0786, 0.2115, 0.9563], ["Zn", "8f", 0.1607, 0.2785, 0.3918], ["V", "8f", 0.0962, 0.23, 0.8067], ["V", "8f", 0.1298, 0.2659, 0.5433], ["O", "4e", 0, 0.6718, 0.25], ["O", "8f", 0.0436, 0.15, 0.5691], ["O", "8f", 0.093, 0.0821, 0.3205], ["O", "8f", 0.1084, 0.3885, 0.8819], ["O", "8f", 0.119, 0.4214, 0.0306], ["O", "8f", 0.1356, 0.1162, 0.4693], ["O", "8f", 0.177, 0.2959, 0.774], ["O", "8f", 0.2185, 0.2057, 0.6035]], "relaxed_in": "r²SCAN", "starting_structure": "a measured one from the Crystallography Open Database"}, "ground_state": {"method": "r²SCAN", "program": "our DFT code", "energy_above_hull_meV_per_atom": 0, "magnetic_order": "none"}, "notes_on_the_results": {"notes": ["The highest energy at which Cs 5p holds most of the states is −5.68 eV, and the next band begins 0.45 eV above that."]}, "run_times": {"this_property": ["Our DFT code, r²SCAN single point with density of states (50 atoms, 5×5×5 k-mesh, 11×11×11 k-mesh for the density of states): 14 min on 16 vCPUs (AMD EPYC)."]}}